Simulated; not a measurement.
{"formula": "CdS", "space_group": "P6_3mc", "property": "a dopant's or impurity's charge states, levels and formation energy", "of": {"defect": "Te on S's site"}, "series": ["Guests on S's site in CdS (P6_3mc)", "Te on S's site in different crystals"], "results": {"r²SCAN+rVV10": {"method": {"name": "r²SCAN+rVV10 supercell at one k-point, searched from several starting structures in PBEsol, corrected for its size, and set against HSE06's band edges, with the energies of the states that are stable or nearly so from a larger supercell of 96 atoms", "program": "VASP 6.6.1 for the supercells and the alignment of the band edges, and our DFT code for the host's permittivities, gap in HSE06 and competing phases, with our own scripts for the search, the relaxations and the size correction", "known_error": "As it's run here, against 16 measured levels of s and p elements on a site (12 in Si or Ge), this method was 0.09 eV off on average, or 7% of the gap (34% at worst), where guessing mid-gap is 31% off. That passed our mark. It gave no value for 2 more. The tests of the method as it's run here weren't blind: the calculation, and our rules for which values count, were refined after results on those cases had been seen, though nothing was fitted to them. Formation energies were checked only for 8 interstitial 3d metals in Si, and were 0.43 eV (16%) from measured ones on average, and mostly too low.", "formation_energies": "They are VASP's, all raised by 0.01 eV, which is our DFT code's difference from it on single points at a charge of 0, each with its own elements. That is because VASP's PAW files here are lighter."}, "values": {"host_band_gap_in_HSE06_eV": 2.23, "stable_charges": [0], "transition_levels": [], "formation_energy_with_fermi_level_at_valence_band_top_eV": {"+2": 0.43, "+1": 0.38, "0": 0.25}, "formation_energy_with_fermi_level_in_mid_gap_eV": 0.25, "growth_for_these_energies": {"favours_the_defect": "most", "chemical_potentials_from_elements_at_0_K_eV": {"Te": 0.0, "S": -0.54}, "in_equilibrium_with": ["solid CdTe from the Materials Project"]}}, "bader_charges": {"method": "Bader's partition of r²SCAN+rVV10's density in our DFT code, on VASP's structures and spins, in units of e. They are usually much smaller than formal charges.", "by_the_cell's_charge": {"0": {"atom_that_it_replaces": -0.94, "nearest_neighbours": [{"element": "Cd", "count": 4, "mean_charge": 0.85, "in_the_perfect_crystal": 0.94}]}}}, "second_code": {"method": "Our DFT code repeated the stable states in r²SCAN+rVV10 as single points on VASP's structures and spins, with its own PAW files and its own energies of the elements. It then searched each for a lower electronic state, with the spin free and the atoms held. The structures, the band edges, any change in a larger supercell and any hydrogen-like estimate are taken from the first calculation, so those aren't checked.", "formation_energy_from_the_elements_in_mid_gap": {"VASP_eV": 0.78, "dft_eV": 0.79, "difference_as_percent": 1.4}, "search_by_charge": {"0": "It found no state more than 0.05 eV lower."}}}, "HSE06": {"method": {"name": "HSE06 supercell at one k-point, with the atoms relaxed from where r²SCAN+rVV10 left them after a search in PBEsol, and corrected for its size, with r²SCAN+rVV10's changes of energy in a larger supercell of 96 atoms", "program": "Our DFT code, after the semilocal runs in VASP 6.6.1, with our own scripts for the search, the relaxations and the size correction", "known_error": "As it's run here, against 18 measured levels of s and p elements on a site (13 in Si or Ge), this method was 0.08 eV off on average, or 9% of the gap (36% at worst), and mostly too high, where guessing mid-gap is 32% off. That passed our mark. The tests of the method as it's run here weren't blind: the calculation, and our rules for which values count, were refined after results on those cases had been seen, though nothing was fitted to them."}, "values": {"host_band_gap_eV": 2.23, "stable_charges": [0], "further_charges_may_be_stable": true, "transition_levels": []}}, "DD-RSH-CAM": {"method": {"name": "DD-RSH-CAM supercell at one k-point, with the atoms relaxed from where r²SCAN+rVV10 left them after a search in PBEsol, and corrected for its size, with r²SCAN+rVV10's changes of energy in a larger supercell of 96 atoms", "program": "Our DFT code, after the semilocal runs in VASP 6.6.1, with our own scripts for the search, the relaxations and the size correction", "known_error": "As it's run here, against 16 measured levels of s and p elements on a site (13 in Si or Ge), this method was 0.10 eV off on average, or 10% of the gap (42% at worst), and mostly too high, where guessing mid-gap is 31% off. That passed our mark. It gave no value for 2 more. The tests of the method as it's run here weren't blind: the calculation, and our rules for which values count, were refined after results on those cases had been seen, though nothing was fitted to them."}, "values": {"host_band_gap_eV": 2.81, "stable_charges": [2, 0], "further_charges_may_be_stable": true, "transition_levels": [{"charges": "+2/0", "above_valence_band_eV": 0.33, "below_conduction_band_eV": 2.48}]}}}, "formation_energy_from_the_elements_in_mid_gap": {"about": "The guest comes from its element at 0 K, and any atom that it replaces returns to its own, so no compound limits their chemical potentials. The Fermi level is in the middle of HSE06's gap, and each method has its own lowest charge there. The elements have r²SCAN's structures and magnetic orders in each method, but for weak moments and moves worth under 0.05 eV, and any change that r²SCAN found in a larger supercell is added in each. Unless it's noted otherwise, the r²SCAN and rev-vdW-DF2 values are VASP's, shifted by our DFT code's difference from it on single points in r²SCAN. The HSE06 value comes from the same code and supercells as its levels, with no dispersion forces. The rev-vdW-DF2 value comes from single points in VASP on r²SCAN's structures and spins, at each charge within 0.5 eV of the lowest in r²SCAN. HSE06's and rev-vdW-DF2's formation energies haven't been checked against measurements.", "r²SCAN+rVV10": {"program": "VASP, shifted towards our DFT code", "charge": 0, "energy_eV": 0.79}, "HSE06": {"program": "our DFT code", "charge": 0, "energy_eV": 0.78, "by_charge_with_fermi_level_at_valence_band_top_eV": {"0": 0.78}}, "rev-vdW-DF2": {"program": "VASP, shifted towards our DFT code", "charge": 0, "energy_eV": 0.88}, "agreement": {"on_the_sign": "they agree", "spread_eV": 0.1, "spread_as_percent_of_the_mean_size": 12}}, "explaining_quantities": {"about": "These are for the first supercell, and the charges that came out stable, except those whose energy is only an estimate. Each functional relaxes from the last one's structure, and stops once it's predicted to gain under 8 meV more (16 in r²SCAN, after its first step), so distances may be a few hundredths of an Å off its own minimum, or still the last one's. One k-point can split bonds that should be equal, by as much as 6% for a soft centre in a narrow gap, and so a splitting of that size doesn't show a real distortion. A guest's move off its site may be false too. Orbitals are Kohn–Sham ones at the supercell's one k-point, which misses the band edges, and count from that functional's own valence-band top with no correction for the cell's charge, so they aren't transition levels. The nearest atoms needn't all be bonded.", "host_band_edges_on_r²SCAN+rVV10's_structure_with_the_mean_potentials_aligned": {"r²SCAN+rVV10": {"valence_band_top_eV": 0.0, "conduction_band_bottom_eV": 1.6}, "HSE06": {"valence_band_top_eV": -0.38, "conduction_band_bottom_eV": 1.85}}, "host_static_permittivity_in_r²SCAN_principal_values": [8.5, 8.5, 9.1], "r²SCAN+rVV10": {"moments_and_shares": "within VASP's atomic spheres", "nearest_atoms_of_the_replaced_atom_Å": {"Cd": [2.53, 2.53, 2.53, 2.54]}, "by_charge": {"0": {"no_atom_moved_in_this_functional": true, "nearest_atoms_Å": {"Cd": [2.75, 2.75, 2.75, 2.76]}, "guest_off_its_site_Å": 0.02, "largest_move_of_a_host_atom_Å": 0.23, "the_cell's_moment_μB": 0, "highest_filled_orbital": {"eV": -0.05, "percent_on_the_guest": 15}, "lowest_empty_orbital": {"eV": 2.59, "percent_on_the_guest": 2}}}}, "HSE06": {"moments_and_shares": "Hirshfeld's and Voronoi's, in our DFT code", "nearest_atoms_of_the_replaced_atom_Å": {"Cd": [2.53, 2.53, 2.53, 2.54]}, "by_charge": {"+1": {"is_settled": false, "nearest_atoms_Å": {"Cd": [2.79, 2.8, 2.81, 2.85]}, "guest_off_its_site_Å": 0.04, "largest_move_of_a_host_atom_Å": 0.29, "the_cell's_moment_μB": 1, "moment_on_the_guest_μB": 0.35, "highest_filled_orbital": {"eV": -0.15, "percent_on_the_guest": 13}, "lowest_empty_orbital": {"eV": 0.28, "percent_on_the_guest": 32}}, "0": {"no_atom_moved_in_this_functional": true, "nearest_atoms_Å": {"Cd": [2.75, 2.75, 2.75, 2.76]}, "guest_off_its_site_Å": 0.02, "largest_move_of_a_host_atom_Å": 0.23, "the_cell's_moment_μB": 0, "highest_filled_orbital": {"eV": -0.03, "percent_on_the_guest": 20}, "lowest_empty_orbital": {"eV": 3.22, "percent_on_the_guest": 2}}}}, "DD-RSH-CAM": {"moments_and_shares": "Hirshfeld's and Voronoi's, in our DFT code", "nearest_atoms_of_the_replaced_atom_Å": {"Cd": [2.53, 2.53, 2.53, 2.54]}, "by_charge": {"+2": {"nearest_atoms_Å": {"S": [2.46], "Cd": [2.85, 2.86, 2.92]}, "guest_off_its_site_Å": 0.72, "largest_move_of_a_host_atom_Å": 1.01, "the_cell's_moment_μB": 0, "highest_filled_orbital": {"eV": -0.2, "percent_on_the_guest": 19}, "lowest_empty_orbital": {"eV": 2.98, "percent_on_the_guest": 32}}, "0": {"no_atom_moved_in_this_functional": true, "nearest_atoms_Å": {"Cd": [2.75, 2.75, 2.75, 2.76]}, "guest_off_its_site_Å": 0.02, "largest_move_of_a_host_atom_Å": 0.23, "the_cell's_moment_μB": 0, "highest_filled_orbital": {"eV": -0.01, "percent_on_the_guest": 23}, "lowest_empty_orbital": {"eV": 3.85, "percent_on_the_guest": 2}}}}}, "structure": {"host": {"relaxed_in": "r²SCAN+rVV10", "relaxed_by": "our DFT code", "cell": {"a": 4.144, "c": 6.736}, "sites": [["Cd", "2b", "1/3", "2/3", 0], ["S", "2b", "1/3", "2/3", 0.3768]], "starting_structure": "a measured one from the Crystallography Open Database"}, "defect_in_r²SCAN+rVV10": {"supercell_vectors_Å": [[8.287, 0.0, -6.736], [-4.144, 7.177, -6.736], [4.144, 7.177, 6.736]], "the_16_nearest_atoms_from_the_guest_by_charge_Å": {"0": [["Cd", -2.25, -1.29, 0.91], ["Cd", 0.01, 2.59, 0.92], ["Cd", 2.24, -1.3, 0.92], ["Cd", -0.03, -0.01, -2.76], ["Cd", -0.03, -0.02, 4.14], ["S", 2.08, -1.23, -3.42], ["S", 2.09, -3.63, -0.02], ["S", -0.02, 2.42, -3.43], ["S", 2.1, 3.63, -0.02], ["S", -2.1, 3.64, 0.03], ["S", -4.2, 0.0, -0.02], ["S", -0.02, 2.41, 3.44], ["S", 4.2, 0.0, 0.03], ["S", 2.08, -1.23, 3.44], ["S", -2.11, -3.64, 0.03], ["S", -2.13, -1.23, -3.42]]}}}, "notes": {"on all the methods": ["Charges from +2 to −2 were calculated, in a supercell of 48 atoms whose images lie 10.7 Å apart. There, at one mean-value k-point, away from Γ, VASP relaxed 46 defect structures with PBEsol, and then, with r²SCAN+rVV10, the best at each charge that the defect held. A relaxation stops, often at its first step in the second functional, once it is predicted to gain under 4 meV more in the first or 8 meV in the second (16 after its first step), and that gain is counted. One that runs out of steps may have up to 50 meV left. The size correction (after Kumagai and Oba) uses a static permittivity of 8.5 to 9.1 by axis. Of the structures in PBEsol, 20 began from random distortions, at charges of +2, +1 and 0, and seven of these came to no usable end. Where PBEsol left other forms near the best there, the lowest few were relaxed in r²SCAN+rVV10 too. Last, three in PBEsol began from the best structure of a nearby charge. That stage found no clearly lower state that is counted.", "An electron that might trap itself beside it wasn't sought.", "Only the nearest neighbours are listed, so longer bonds may be left out.", "Every value leaves out spin–orbit coupling, which in r²SCAN+rVV10 hardly changes the host's gap.", "The host was relaxed with its symmetry kept. On a coarser k-mesh that both codes took, VASP's gap with the supercell's PAW files differs from our DFT code's in HSE06 by −0.007 eV (−0.3%), and in DD-RSH-CAM by +0.011 eV (+0.4%).", "DD-RSH-CAM's share of exact exchange comes from the electronic permittivity in r²SCAN, and wasn't made self-consistent. Fitted to the screening in the random-phase approximation on r²SCAN's bands, its inverse range is 1.25 Å⁻¹.", "The search can still miss a lower structure. In 91 settled defects of a random sample, twelve further random starting structures at each charge that they held lowered the least energy at some Fermi level by over 0.1 eV in 11, in r²SCAN's first supercell. The median of those falls was 0.4 eV (17% of the gap), and the largest 1.9 eV. Counting unstable charges too, 27 of 424 states fell by over 0.1 eV. This record's values include no such further random structures.", "To scale any error here, 0.1 eV is 4.5% of this crystal's gap in HSE06. The tests and other runs of ours that the methods' notes cite mostly used earlier builds of the programs."], "on r²SCAN+rVV10": ["Aligned by the mean electrostatic potential, HSE06's valence-band top lies 0.38 eV below r²SCAN+rVV10's, and its conduction-band bottom 0.26 eV above r²SCAN+rVV10's, whose gap is 1.60 eV with the supercell's settings. Unless it is said below, a deep level stays put while those edges move, so its depth changes by that edge's shift.", "With r²SCAN+rVV10, VASP also relaxed the states that are stable or nearly so in a larger supercell, of 96 atoms whose images lie 13.5 Å apart, and corrected them likewise. That changed their energies by +0.05 eV at +2, −0.06 eV at +1, +0.12 eV at +1 with the hole trapped and −0.02 eV at 0. In the larger cell the hole gains nothing by trapping itself. The results include those changes, while the structures are the first cell's. Any other charge takes the change of the nearest one that was repeated without a trapped carrier. Counting from the valence-band top, the first cell alone gave (+1/0) at 0.13 eV.", "The defect is neutral at every Fermi level, with no level in the gap. No positive state was found to be stable in the gap (though the crossing (+1/0) lies only 0.12 eV inside the valence band).", "At a charge of 0, it has 4 Cd at 2.75 Å, where S had 4 Cd at 2.53 Å.", "At a charge of +2 it or the atoms near it can rearrange, but the best such structure that was found misses being stable by 0.18 eV where it comes nearest: it has 1 S at 2.50 Å and 3 Cd at 2.85 to 2.90 Å, where S had 4 Cd at 2.53 Å (of which 1 Cd is now 3.54 Å away), and lies 0.7 Å off the site, and one S atom has moved 1.0 Å towards the defect's site.", "At a charge of +1, where it isn't stable, the last carriers may be the band's own, which only so small a cell holds near the defect.", "The chemical potentials rest on energies at 0 K in r²SCAN+rVV10, by our DFT code, of the elements, the host and any competing phases, each relaxed within its symmetry and searched for lower magnetic states in small cells. Those phases were picked from lists of known and predicted crystals by earlier calculations and learned potentials' estimates, so one may have been missed. Unmeasured cells that seem to be only the host with a little of the guest weren't counted.", "The formation energy depends only on the difference between the two chemical potentials, and other pairs may give the same."], "on HSE06": ["Our DFT code then relaxed the perfect cell and four of the defect's structures in HSE06, on the same lattice but without dispersion forces. The perfect cell's atoms hardly moved. The valence-band top and the gap of 2.23 eV are HSE06's by our DFT code for the crystal's own cell, whose atoms were relaxed likewise, but on a k-mesh and with its symmetry kept. That hardly changed the gap.", "A charge of +1 isn't counted, since its last carriers may belong to the host, and stay near the defect only in so small a cell. But it may be a real state of the defect.", "At each structure's end our DFT code searched for a lower electronic state, with the net spin free. The atoms were held in that search, so it can miss a state that is lower only once they have moved. For the states that count it found none more than 0.03 eV lower.", "With r²SCAN+rVV10, VASP also relaxed the states that are stable or nearly so in a larger supercell, of 96 atoms whose images lie 13.5 Å apart, and corrected them likewise. That changed their energies by +0.05 eV at +2, −0.06 eV at +1 and −0.02 eV at 0. In the larger cell the hole gains nothing by trapping itself. HSE06 wasn't run in that cell, and its energies at those charges are given the same changes. Any other charge takes the change of the nearest one that was repeated without a trapped carrier. Where its own hole is spread and not trapped, that state takes the change of the one without it.", "As the Fermi level rises through the gap, the defect's charge seems to go from +1 to 0. (+1/0) isn't settled, and came out 0.02 eV above the valence-band top and 2.21 eV below the conduction-band bottom. No negative state was found to be stable in the gap.", "Counting from the valence-band top, the study from r²SCAN+rVV10's energies, in the same gap, has no level in the gap.", "At a charge of 0, it has 4 Cd at 2.75 Å, where S had 4 Cd at 2.53 Å. At a charge of +1, with one unpaired electron and 35% of the atoms' spin on one Te, it has 4 Cd at 2.79 to 2.85 Å, where S had 4 Cd at 2.53 Å.", "At a charge of +2 it can rearrange, but the best such structure that was found misses being stable by 0.03 eV where it comes nearest: it has 1 S at 2.45 Å and 3 Cd at 2.82 to 2.92 Å, where S had 4 Cd at 2.53 Å (of which 1 Cd is now 3.61 Å away), and lies 0.7 Å off the site, and one S atom has moved 1.0 Å towards the defect's site.", "The defect's own relaxation in HSE06 gained 0.02 eV at +2, 0.03 eV at +1 and 0.00 eV at 0."], "on DD-RSH-CAM": ["Our DFT code then relaxed the perfect cell and four of the defect's structures in DD-RSH-CAM, on the same lattice but without dispersion forces. The perfect cell's atoms hardly moved. The valence-band top and the gap of 2.81 eV are DD-RSH-CAM's by our DFT code for the crystal's own cell, whose atoms were relaxed likewise, but on a k-mesh and with its symmetry kept. That hardly changed the gap. DD-RSH-CAM's share of exact exchange falls from 100% at short range to 18% at long range, which is the inverse of the crystal's electronic permittivity, and is half way between at 0.4 Å.", "At each structure's end our DFT code searched for a lower electronic state, with the net spin free. The atoms were held in that search, so it can miss a state that is lower only once they have moved. For the states that count it found none more than 0.03 eV lower.", "With r²SCAN+rVV10, VASP also relaxed the states that are stable or nearly so in a larger supercell, of 96 atoms whose images lie 13.5 Å apart, and corrected them likewise. That changed their energies by +0.05 eV at +2, −0.06 eV at +1 and −0.02 eV at 0. In the larger cell the hole gains nothing by trapping itself. DD-RSH-CAM wasn't run in that cell, and its energies at those charges are given the same changes. Any other charge takes the change of the nearest one that was repeated without a trapped carrier. Where its own hole is spread and not trapped, that state takes the change of the one without it.", "As the Fermi level rises through the gap, the defect's charge goes from +2 to 0. (+2/0) lies 0.33 eV above the valence-band top and 2.48 eV below the conduction-band bottom. It takes more than one electron at once, but there the charge +1 lies 0.03 eV higher, so near that a negative U isn't shown. No negative state was found to be stable in the gap.", "Counting from the valence-band top, the study from r²SCAN+rVV10's energies, in HSE06's gap of 2.2 eV, has no level in the gap.", "At a charge of 0, it has 4 Cd at 2.75 Å, where S had 4 Cd at 2.53 Å. At a charge of +2, it has 1 S at 2.46 Å and 3 Cd at 2.85 to 2.92 Å, where S had 4 Cd at 2.53 Å (of which 1 Cd is now 3.59 Å away), and lies 0.7 Å off the site, and one S atom has moved 1.0 Å towards the defect's site.", "The defect's own relaxation in DD-RSH-CAM gained 0.02 eV at +2, 0.07 eV at +1 and 0.00 eV at 0.", "The following capture's numbers are only for information, and aren't settled, since one of its two states isn't counted as stable. At a charge of +2 the defect can capture an electron from the conduction-band bottom, which frees 2.45 eV. Of that relaxation, 0.07 eV is the correction for the cell's size, mostly for the ions' polarisation beyond it. The motion and its forces are only those within the cell. By the forces that set off that motion, the phonons' mean energy is 21 meV, and so the Huang–Rhys factor is 89. That makes the band 0.46 eV wide at half its height in the cold, and 0.74 eV at 300 K. The two states' parabolas cross 0.05 eV up, which is the classical barrier to capture without light. Any error in DD-RSH-CAM's gap passes into these energies. This capture is at the level (+2/+1), 0.36 eV above the valence-band top and 2.45 eV below the conduction-band bottom. That isn't among the levels above, since the state at a charge of +1 misses being stable by 0.03 eV where it comes nearest. In that state, with one unpaired electron and 49% of the atoms' spin on one Te, it has 4 Cd at 2.82 to 2.94 Å, where S had 4 Cd at 2.53 Å."]}, "run_times": ["HSE06 single point, with a search for lower states, in our DFT code (48 atoms): 164 s on 8 vCPUs (AMD EPYC).", "HSE06 relaxation, with a search for lower states, in our DFT code, 5 runs (48 atoms): 53 to 558 s each on 8 vCPUs (AMD EPYC, Intel Xeon).", "HSE06 band edges of the host in our DFT code (4 atoms): 5 s on 16 vCPUs (AMD EPYC).", "HSE06 relaxation of the host's own cell in our DFT code (4 atoms): 7 s on 8 vCPUs (AMD EPYC).", "DD-RSH-CAM single point, with a search for lower states, in our DFT code, 2 runs (48 atoms): 169 to 532 s each on 8 vCPUs (AMD EPYC, Intel Xeon).", "DD-RSH-CAM relaxation, with a search for lower states, in our DFT code, 5 runs (48 atoms): 79 to 1,032 s each on 8 vCPUs (AMD EPYC, Intel Xeon).", "DD-RSH-CAM band edges of the host in our DFT code (4 atoms): 6 s on 16 vCPUs (AMD EPYC).", "DD-RSH-CAM relaxation of the host's own cell in our DFT code (4 atoms): 24 s on 8 vCPUs (Intel Xeon).", "HSE06 single point of a reference in our DFT code, 2 runs (3 to 32 atoms): 22 to 44 s each on 8 vCPUs (AMD EPYC).", "r²SCAN+rVV10 single point, with a search for lower states, in our DFT code, 2 runs (48 atoms): 30 to 35 s each on 8 vCPUs (AMD EPYC).", "r²SCAN+rVV10 single point of a reference in our DFT code, 2 runs (3 to 32 atoms): 6 to 12 s each on 8 vCPUs (AMD EPYC)."]}